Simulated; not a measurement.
{"formula": "LiBiSeS", "space_group": "R3m", "property": "relaxed structure and formation energy", "method": {"name": "r²SCAN", "program": "dft", "known_error": "On compounds other than oxides and halides in our tests, it missed measured formation enthalpies by 0.06 eV per atom and volumes by 1.6% on average. Its competing phases and elements may have used any of our builds. Put on one zero, their energies agreed within 0.13 meV per atom in nine of ten, but about one magnetic run in fifty ended in another state."}, "notes": ["A learned potential took the relaxation's first steps, and DFT finished it. No distortion of lower symmetry was looked for, except any that an order of spins or orbitals brings, so the crystal may be unstable against one.", "The values with spin–orbit coupling rest on a further run, with no atom moved. All the others leave it out. In our tests on four compounds of Pb, formation energies lay 0.12 eV per atom below measured enthalpies on average without the coupling, and 0.03 below with it.", "The hull is built from a list of measured and predicted phases of these elements, in the same method. Most of those were relaxed by a learned potential and then loosely by DFT, which in a few left the potential's cell as it was.", "Without spin–orbit coupling, which lowers free atoms of Tl, Pb, Bi and Po, the cohesive energy is too high.", "The formation energy is relative to bcc Li, rhombohedral Bi, trigonal Se and orthorhombic S₈.", "Our list of phases has no other structure of this formula, so none was compared.", "Without spin–orbit coupling, the gap in r²SCAN of a compound of Pb, Bi or Po can be far wider than the real one, as it is in PbTe and Bi₂Te₃.", "With spin–orbit coupling a gap in r²SCAN is usually too narrow, so it needn't be nearer the real one than the gap without."], "values": {"formation_energy_eV_per_atom": -0.83, "energy_above_hull_meV_per_atom": 10, "cohesive_energy_eV_per_atom": 3.17, "band_gap_eV": 1.6, "gap_is_direct": true, "least_direct_gap_eV": 1.6, "density_g_per_cm3": 5.92, "volume_Å3_per_atom": 22.91, "magnetic_order": "none", "formation_energy_with_spin_orbit_eV_per_atom": -0.749, "band_gap_with_spin_orbit_eV": 0.86, "least_direct_gap_with_spin_orbit_eV": 0.88, "dimensions_of_bonding": 3, "is_polar": true, "nearest_neighbours_Å": {"Li–S": 2.71, "Bi–S": 2.86, "Li–Se": 2.89}, "neighbours": {"Li": "3 S at 2.71 Å and 3 Se at 2.89 Å [LiS₃Se₃ octahedron, angles 87 to 97°]", "Bi": "3 S at 2.86 Å and 3 Se at 2.91 Å [BiS₃Se₃ octahedron]", "Se": "3 Li at 2.89 Å and 3 Bi at 2.91 Å", "S": "3 Li at 2.71 Å and 3 Bi at 2.86 Å"}, "shortest_distances_of_other_pairs_Å": {"Li–Bi": 3.83}, "lowest_mixture_of_other_formulas": [{"formula": "Bi2Se3", "space_group": "R-3m", "share_of_atoms": 0.417, "formation_energy_eV_per_atom": -0.431, "structure_is_from": "the Materials Project"}, {"formula": "LiBiS2", "space_group": "R-3m", "share_of_atoms": 0.333, "formation_energy_eV_per_atom": -0.849, "structure_is_from": "the Materials Project"}, {"formula": "Li2S", "space_group": "Fm-3m", "share_of_atoms": 0.25, "formation_energy_eV_per_atom": -1.511, "structure_is_from": "the Materials Project"}], "energy_above_that_mixture_meV_per_atom": 10}, "structure": {"cell": {"a": 4.038, "c": 19.473}, "sites": [["Li", "3a", 0, 0, 0], ["Bi", "3a", 0, 0, 0.4891], ["Se", "3a", 0, 0, 0.2453], ["S", "3a", 0, 0, 0.7372]], "relaxed_in": "r²SCAN", "before_relaxation": {"source": "a calculated one from the Open Quantum Materials Database", "space_group": "R3m", "cell": {"a": 4.042, "c": 19.371}, "sites": [["Li", "3a", 0, 0, 0], ["Bi", "3a", 0, 0, 0.4918], ["Se", "3a", 0, 0, 0.2506], ["S", "3a", 0, 0, 0.7395]]}}, "notes_on_the_results": {"notes": ["Through its 3 Se and 3 S, Li shares edges with 6 Li and 6 Bi, and corners with 6 Bi. Through its 3 Se and 3 S, Bi shares edges with 6 Li and 6 Bi, and corners with 6 Li.", "No moments survive from a start with parallel spins.", "The band gap is direct, at the zone-boundary point k = (0, 0, 1.5). Here k is in the reciprocal axes of the conventional cell."]}, "run_times": {"relaxation_and_ground_state": ["The learned potential PET-MAD, first guess at the structure, which DFT may not use (4 atoms): 9 s on 4 vCPUs (AMD EPYC).", "r²SCAN single point, 3 runs (4 atoms): from 4 s (64 k-points) to 10 s (500 k-points) on 4 vCPUs (Intel Xeon), summing to 22 s.", "r²SCAN relaxation (4 atoms, 108 k-points, 5 steps): 8 s on 4 vCPUs (Intel Xeon).", "r²SCAN single point with band energies, 3 runs (4 atoms, 108 k-points): from 5 s (bands at 25 k-points) to 11 s (bands at 92 k-points) on 4 vCPUs (Intel Xeon), summing to 24 s.", "r²SCAN+SOC single point with band energies, 2 runs (4 atoms, 64 k-points): 7 s (bands at 9 k-points) and 13 s (with a search for the band edges over many further k-points) on 4 vCPUs (Intel Xeon).", "Together these used 5.5 vCPU-minutes."]}}